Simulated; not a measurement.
{"formula": "Rb3Ag2SnCl9", "space_group": "P-3m1", "property": "relaxed structure and formation energy", "method": {"name": "r²SCAN+rVV10", "program": "dft"}, "notes": ["A learned potential took the relaxation's first steps, and DFT finished it. No distortion of lower symmetry was looked for, except any that an order of spins or orbitals brings, so the crystal may be unstable against one.", "The values with spin–orbit coupling rest on a further run, with no atom moved. All the others leave it out.", "The hull is built from a list of measured and predicted phases of these elements, in the same method. Most of those were relaxed by a learned potential and then loosely by DFT, which in a few left the potential's cell as it was.", "In our tests the cohesive energies of 22 transition metals missed by 0.4 eV per atom on average, and a compound carries its elements' errors in proportion.", "A label such as Rb1 counts that element's sites, in the structure's order.", "The formation energy is relative to bcc Rb, fcc Ag, grey Sn and Cl₂ molecules.", "Our list of phases has no other structure of this formula, so none was compared.", "r²SCAN+rVV10 puts Cu's and Ag's filled d levels too high, so such a compound's gap is typically 1 to 2 eV too narrow, and can close."], "caution": "Some of these results are doubtful; see the notes after them.", "structure": {"cell": {"a": 7.311, "c": 8.999}, "sites": [["Rb", "1a", 0, 0, 0], ["Rb", "2d", "1/3", "2/3", 0.2886], ["Ag", "2d", "1/3", "2/3", 0.8367], ["Sn", "1b", 0, 0, 0.5], ["Cl", "3e", 0.5, 0, 0], ["Cl", "6i", 0.1597, 0.8403, 0.6583]], "relaxed_in": "r²SCAN+rVV10", "before_relaxation": {"source": "a calculated one from the Alexandria database", "space_group": "P-3m1", "cell": {"a": 7.503, "c": 9.193}, "sites": [["Rb", "1a", 0, 0, 0], ["Rb", "2d", "1/3", "2/3", 0.2837], ["Ag", "2d", "1/3", "2/3", 0.8412], ["Sn", "1b", 0, 0, 0.5], ["Cl", "3e", 0.5, 0, 0], ["Cl", "6i", 0.1577, 0.8423, 0.6579]]}}, "values": {"formation_energy_eV_per_atom": -1.537, "energy_above_hull_meV_per_atom": 49, "cohesive_energy_eV_per_atom": 3.14, "band_gap_eV": 0.0, "states_at_fermi_level_per_eV_per_atom": 0.06, "unenhanced_sommerfeld_coefficient_mJ_per_K2_per_mol_of_atoms": 0.13, "density_g_per_cm3": 3.63, "volume_Å3_per_atom": 27.77, "magnetic_order": "none", "formation_energy_with_spin_orbit_eV_per_atom": -1.535, "band_gap_with_spin_orbit_eV": 0.0, "states_at_fermi_level_with_spin_orbit_per_eV_per_atom": 0.06, "dimensions_of_bonding": 3, "is_polar": false, "nearest_neighbours_Å": {"Sn–Cl": 2.47, "Ag–Cl": 2.57, "Rb–Cl": 3.35}, "neighbours": {"Rb1": "12 Cl (6 at 3.66 and 6 at 3.68 Å) [RbCl₁₂ cuboctahedron]", "Rb2": "12 Cl (3 at 3.35, 6 at 3.69 and 3 at 3.99 Å) [RbCl₁₂ cuboctahedron]", "Ag": "6 Cl (3 at 2.57 and 3 at 2.72 Å) [AgCl₆ octahedron]", "Sn": "6 Cl at 2.47 Å [SnCl₆ octahedron]", "Cl1": "2 Ag at 2.57 Å (180° apart) and 4 Rb (2 at 3.35 and 2 at 3.66 Å)", "Cl2": "1 Sn at 2.47 Å, 1 Ag at 2.72 Å (Sn–Cl–Ag 179°) and 4 Rb (1 at 3.68, 2 at 3.69 and 1 at 3.99 Å)"}, "lowest_mixture_of_other_formulas": [{"formula": "Rb2SnCl6", "space_group": "Fm-3m", "share_of_atoms": 0.6, "formation_energy_eV_per_atom": -1.834, "structure_is_from": "the Materials Project"}, {"formula": "AgCl", "space_group": "Fm-3m", "share_of_atoms": 0.2, "formation_energy_eV_per_atom": -0.673, "structure_is_from": "the Materials Project"}, {"formula": "Rb2AgCl3", "space_group": "Pnma", "share_of_atoms": 0.2, "formation_energy_eV_per_atom": -1.755, "structure_is_from": "the Materials Project"}], "energy_above_that_mixture_meV_per_atom": 49}, "notes_on_the_results": {"notes": ["The states at the Fermi level are averaged over about 0.1 eV. Its bands overlap so little that this average may be what gives it most of them, so they and the Sommerfeld coefficient are only rough.", "Through its 6 Cl, Ag shares corners with 3 Ag (Ag–Cl–Ag 180°) and 3 Sn. Through its 6 Cl, Sn shares corners with 6 Ag. That count leaves out Rb.", "No lower state came from starting with parallel or opposed spins.", "It has no gap, as the valence and conduction bands overlap, by at least 0.09 eV.", "With spin–orbit coupling it has no gap, as the valence and conduction bands overlap by at least 0.09 eV. Without it there is none, as they overlap by at least 0.09 eV. The two overlaps come from different k-points, so a change in them needn't all be the coupling's."], "on_the_method": {"known_error": "On compounds with a large volume per atom in our tests, it missed measured formation enthalpies by 0.06 eV per atom and volumes by 1.7% on average. Its competing phases and elements may have used any of our builds. Put on one zero, their energies agreed within 0.13 meV per atom in nine of ten, but about one magnetic run in fifty ended in another state."}}, "run_times": {"relaxation_and_ground_state": ["The learned potential PET-MAD, first guess at the structure, which DFT may not use (15 atoms): 11 s on 4 vCPUs (Intel Xeon).", "r²SCAN+rVV10 single point, 2 runs (15 atoms): 12 s (4×4×4 k-mesh, light settings) and 18 s (18 k-points, spin-polarised) on 4 vCPUs (Intel Xeon).", "r²SCAN+rVV10 single point, 8 runs: from 6 s (15 atoms, 4×4×4 k-mesh, spin-polarised, light settings) to 21 s (30 atoms, 32 k-points, spin-polarised, light settings) on 16 vCPUs (Intel Xeon), summing to 1.8 min.", "r²SCAN+rVV10 relaxation (15 atoms, 100 k-points, 7 steps): 22 s on 16 vCPUs (Intel Xeon).", "r²SCAN+rVV10 single point with band energies, 3 runs (15 atoms, 144 k-points): from 17 s (bands at 6 k-points) to 54 s (bands at 231 k-points) on 16 vCPUs (Intel Xeon), summing to 94 s.", "r²SCAN+rVV10 single point with density of states (15 atoms, 4×4×4 k-mesh, 8×8×8 k-mesh for the density of states): 13 s on 16 vCPUs (Intel Xeon).", "r²SCAN+rVV10+SOC single point with density of states (15 atoms, 4×4×4 k-mesh, 8×8×8 k-mesh for the density of states): 38 s on 16 vCPUs (Intel Xeon).", "r²SCAN+rVV10+SOC single point with band energies (15 atoms, 4×4×4 k-mesh, bands at 9 k-points): 11 s on 16 vCPUs (Intel Xeon).", "Together these used 78 vCPU-minutes."]}}